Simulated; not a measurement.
{"formula": "Sr3NbAs4", "space_group": "Pnma", "property": "relaxed structure and formation energy", "method": {"name": "r²SCAN+rVV10", "program": "dft"}, "notes": ["A learned potential took the relaxation's first steps, and DFT finished it. No distortion of lower symmetry was looked for, except any that an order of spins or orbitals brings, so the crystal may be unstable against one.", "The hull is built from a list of measured and predicted phases of these elements, in the same method. Most of those were relaxed by a learned potential and then loosely by DFT, which in a few left the potential's cell as it was.", "In our tests the cohesive energies of 22 transition metals missed by 0.4 eV per atom on average, and a compound carries its elements' errors in proportion.", "A label such as Sr1 counts that element's sites, in the structure's order.", "Our list of phases has no other structure of this formula, so none was compared."], "caution": "Some of these results are doubtful; see the notes after them.", "values": {"formation_energy_eV_per_atom": -1.088, "energy_above_hull_meV_per_atom": 89, "cohesive_energy_eV_per_atom": 4.19, "band_gap_eV": 0.0, "states_at_fermi_level_per_eV_per_atom": 0.11, "unenhanced_sommerfeld_coefficient_mJ_per_K2_per_mol_of_atoms": 0.25, "density_g_per_cm3": 4.87, "volume_Å3_per_atom": 27.95, "magnetic_order": "none", "dimensions_of_bonding": 3, "is_polar": false, "nearest_neighbours_Å": {"Nb–As": 2.4, "Sr–As": 3.05}, "neighbours": {"Sr1": "7 As at 3.05 to 3.35 Å", "Sr2": "7 As at 3.10 to 3.54 Å [1 more As at 4.21 Å]", "Nb": "4 As (1 at 2.40, 1 at 2.46 and 2 at 2.50 Å) [NbAs₄ tetrahedron, angles 104 to 126°]", "As1": "1 Nb at 2.40 Å and 5 Sr (1 at 3.05, 2 at 3.10 and 2 at 3.11 Å)", "As2": "1 Nb at 2.46 Å and 6 Sr at 3.14 to 3.54 Å", "As3": "1 Nb at 2.50 Å, 1 As at 2.67 Å (Nb–As–As 131°) and 5 Sr at 3.21 to 3.40 Å"}, "shortest_distances_of_other_pairs_Å": {"Sr–Nb": 3.65, "Sr–Sr": 3.9}, "lowest_mixture_of_other_formulas": [{"formula": "SrAs", "space_group": "P-62m", "share_of_atoms": 0.75, "formation_energy_eV_per_atom": -1.297, "structure_is_from": "the Materials Project"}, {"formula": "NbAs", "space_group": "I4_1md", "share_of_atoms": 0.25, "formation_energy_eV_per_atom": -0.818, "structure_is_from": "the Materials Project"}], "energy_above_that_mixture_meV_per_atom": 89}, "structure": {"cell": {"a": 8.818, "b": 10.565, "c": 9.6}, "sites": [["Sr", "4c", 0.1351, 0.25, 0.081], ["Sr", "8d", 0.0586, 0.55, 0.3067], ["Nb", "4c", 0.237, 0.25, 0.5213], ["As", "4c", 0.186, 0.25, 0.7671], ["As", "4c", 0.4902, 0.25, 0.0988], ["As", "8d", 0.1419, 0.5398, 0.9797]], "relaxed_in": "r²SCAN+rVV10", "before_relaxation": {"source": "a calculated one from the Alexandria database", "space_group": "Pnma", "cell": {"a": 8.9, "b": 10.64, "c": 9.678}, "sites": [["Sr", "4c", 0.1333, 0.25, 0.0811], ["Sr", "8d", 0.0587, 0.5508, 0.307], ["Nb", "4c", 0.2365, 0.25, 0.5217], ["As", "4c", 0.1859, 0.25, 0.7681], ["As", "4c", 0.4892, 0.25, 0.0976], ["As", "8d", 0.1425, 0.5389, 0.9813]]}}, "notes_on_the_results": {"notes": ["The states at the Fermi level are averaged over about 0.1 eV. Its bands overlap so little that this average may be what gives it most of them, so they and the Sommerfeld coefficient are only rough.", "Through its 7 As, Sr1 shares faces with 6 Sr, edges with 2 Sr and 1 Nb, and corners with 8 Sr and 5 Nb. Through its 7 As, Sr2 shares faces with 4 Sr, edges with 4 Sr and 3 Nb, and corners with 10 Sr and 1 Nb. Through its 4 As, Nb shares edges with 7 Sr, and corners with 7 Sr.", "The formation energy is relative to fcc Sr (ferromagnetic in r²SCAN+rVV10, unlike the real metal; the moments lower that metal by about 8 meV per Sr atom), bcc Nb and grey As.", "No moments survive from a start with parallel spins.", "It has no gap, as the valence and conduction bands overlap, by at least 0.12 eV.", "Its bands, in r²SCAN+rVV10, touch or overlap only slightly, and that functional can close a real gap."], "on_the_method": {"known_error": "On compounds with a large volume per atom in our tests, it missed measured formation enthalpies by 0.06 eV per atom and volumes by 1.7% on average. Its competing phases and elements may have used any of our builds. Put on one zero, their energies agreed within 0.13 meV per atom in nine of ten, but about one magnetic run in fifty ended in another state."}}, "run_times": {"relaxation_and_ground_state": ["The learned potential PET-MAD, first guess at the structure, which DFT may not use (32 atoms): 14 s on 4 vCPUs (AMD EPYC).", "r²SCAN+rVV10 single point, 4 runs (32 atoms): from 24 s (3×3×3 k-mesh, spin-polarised) to 37 s (120 k-points) on 16 vCPUs (Intel Xeon), summing to 1.9 min.", "r²SCAN+rVV10 relaxation, 2 runs (32 atoms): 36 s (24 k-points, 6 steps) and 73 s (54 k-points, 4 steps) on 16 vCPUs (Intel Xeon).", "r²SCAN+rVV10 single point with band energies, 3 runs (32 atoms, 54 k-points): from 31 s (bands at 29 k-points) to 57 s (bands at 84 k-points) on 16 vCPUs, summing to 2.1 min.", "Together these used 95 vCPU-minutes."]}}